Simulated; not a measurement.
{"formula": "KZnCrTe3", "space_group": "P2_1/m", "property": "orbital make-up of the electronic states", "method": {"name": "r²SCAN+rVV10, with Löwdin's projections of the states", "program": "our DFT code", "known_error": "In our tests on 61 crystals, our DFT code and VASP agreed within 0.05 eV on a centre and 1 point on a share nine times in ten, but another choice of orbitals often changes a share by 10 to 60% of itself, and typically moves a centre by 0.1 eV, or by 0.3 for an early metal's d and 0.7 for a metal's p."}, "notes": ["Our DFT code projects the states on free atoms' orbitals, made orthogonal by Löwdin's method, and our own script averages over energy, so counts and shares are approximate.", "A shell's centre is the mean energy of the middle 80% of its filled states, over all its element's atoms, and its marks are the means around their 10% and 90% points. Its count includes its share of the bonds, so a formally empty shell has one too.", "In our tests against measurement (in arXiv:1505.05245 and arXiv:2007.11150), r²SCAN put the d states of Zn and Cd 1.6 to 3.2 eV too high.", "Energies are from the valence-band top, and states are counted down to −17 eV. A shell may have gaps between its marks, so its centre is a mean and needn't be a level. Weight in a distant band can pull a mark far out, and the centre too.", "The shares of the highest filled and the lowest empty state are means over any states that are degenerate with them. Those within 0.3 eV can differ, since a flatter band nearby can outweigh that state.", "The rest of the states lies in shells that aren't named, such as most elements' outer s, or in no orbital, as between the atoms. Most metals' empty p shells aren't projected on, so their neighbours' counts and shares take in part of that weight.", "These states are calculated without spin–orbit coupling, which would split Te 5p.", "The remaining notes are on the crystal's structure and ground state.", "Without a U, the gap in r²SCAN+rVV10 of a compound with moments on an open d shell can be several times too narrow.", "With spin–orbit coupling a gap in r²SCAN+rVV10 is usually too narrow, so it needn't be nearer the real one than the gap without.", "r²SCAN+rVV10 can choose the wrong magnetic order, or give one to a crystal that really has none."], "caution": "The crystal's structure or ground state is in some doubt; see the notes after the results.", "values": {"filled_shells": {"K 3p": {"electrons_per_atom": 6.0, "centre_eV": -14.56, "lower_mark_eV": -14.6, "upper_mark_eV": -14.5}, "Zn 3d": {"electrons_per_atom": 10.0, "centre_eV": -7.59, "lower_mark_eV": -7.8, "upper_mark_eV": -7.4}, "Cr 3d": {"electrons_per_atom": 4.8, "centre_eV": -2.16, "lower_mark_eV": -3.9, "upper_mark_eV": -1.2}, "Te 5s": {"electrons_per_atom": 1.8, "centre_eV": -11.18, "lower_mark_eV": -12.0, "upper_mark_eV": -8.3}, "Te 5p": {"electrons_per_atom": 4.8, "centre_eV": -2.59, "lower_mark_eV": -4.7, "upper_mark_eV": -1.0}}, "shares_within_0.3_eV_of_the_valence_band_top_percent": {"Te 5p": 91, "Cr 3d": 4, "Zn 3d": 1, "Te 5s": 1, "the rest": 4}, "shares_within_0.3_eV_of_the_conduction_band_bottom_percent": {"Cr 3d": 42, "Te 5p": 41, "Te 5s": 4, "the rest": 14}, "shares_of_the_highest_filled_state_percent": {"Te 5p": 94, "Cr 3d": 1, "Te 5s": 1, "Zn 3d": 1, "the rest": 3}, "shares_of_the_lowest_empty_state_percent": {"Cr 3d": 43, "Te 5p": 32, "Te 5s": 6, "the rest": 18}, "other_spins_edge_below_the_valence_band_top_eV": 0.14, "other_spins_edge_above_the_conduction_band_bottom_eV": 1.05, "top_and_bottom_have_opposite_spins": false}, "structure": {"cell": {"a": 8.975, "b": 4.143, "c": 10.083, "beta": 109.26}, "sites": [["K", "2e", 0.2131, 0.25, 0.2483], ["Zn", "2e", 0.0775, 0.25, 0.6016], ["Cr", "2e", 0.6686, 0.25, 0.1431], ["Te", "2e", 0.1235, 0.25, 0.8679], ["Te", "2e", 0.5353, 0.25, 0.8587], ["Te", "2e", 0.7617, 0.25, 0.4496]], "relaxed_in": "r²SCAN+rVV10", "starting_structure": "a calculated one from the Alexandria database"}, "ground_state": {"method": "r²SCAN+rVV10", "program": "our DFT code", "energy_above_hull_meV_per_atom": 25, "magnetic_order": "ferromagnetic", "kind_of_order_is_decided_in_this_method": false}, "notes_on_the_results": {"notes": ["The highest energy at which K 3p holds most of the states is −14.47 eV, and the next band begins 1.90 eV above that.", "The remaining notes are on the crystal's structure and ground state.", "The magnetic order is undecided, since the lowest states are too close to rank with confidence.", "The gap depends on the order: in r²SCAN+rVV10 and on the same k-points, another state, with opposed spins and no net moment, has a gap that is 0.11 eV wider."]}, "run_times": {"this_property": ["Our DFT code, r²SCAN+rVV10 single point with density of states (12 atoms, 84 k-points, 588-point k-mesh for the density of states, spin-polarised): 2.7 min on 16 vCPUs (Intel Xeon)."]}}